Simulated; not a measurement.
{"series": "Al adatoms on graphene, under strain", "what_changes": "the biaxial strain", "about": "These values are gathered from the members' own records, and the series may have further members that aren't given here. A pair of members is compared in the methods that have both. The methods disagree on it if two put it in opposite orders, each by more than any stated margin, and it's otherwise too close to tell if one is within that margin. Signs are counted likewise. A percentage is null where the mean size is within the margin. Agreement between methods doesn't show that they're right.", "quantities": [{"quantity": "barrier for hopping, in the easiest direction, in eV", "methods_and_checks": ["Plane-wave PAW in the DFT code. Sites and paths were searched on a learned potential that was corrected to each member's first method, and were converged in every semilocal one, while any hybrid's values are single points. A barrier for hopping is the highest saddle on the lowest route that was found from the adatom's lowest site to a copy of it, less that site's energy. On flat faces, mostly of metals, r²SCAN+rVV10's barriers have a median error of 26% against 87 measurements, which misses our mark of 20%. Only 9 of them weren't on metals."], "members": [{"member": "no strain", "r²SCAN+rVV10": 0.102, "rev-vdW-DF2": 0.093, "PBEsol": 0.138}, {"member": "1.5% of biaxial tension", "r²SCAN+rVV10": 0.102, "rev-vdW-DF2": 0.095, "PBEsol": 0.142}, {"member": "3% of biaxial tension", "r²SCAN+rVV10": 0.102, "rev-vdW-DF2": 0.096, "PBEsol": 0.146}], "agreement": {"margin": 0.02, "all methods": {"on_each_member's_sign": {"agree": 3, "disagree": 0}, "on_each_pair's_order": {"agree": 0, "disagree": 0, "too_close_to_tell": 3}}, "rev-vdW-DF2 against r²SCAN+rVV10": {"on_each_member's_sign": {"agree": 3, "disagree": 0}, "on_each_pair's_order": {"agree": 0, "disagree": 0, "too_close_to_tell": 3}, "mean_difference": -0.00733, "mean_absolute_difference_as_percent_of_the_mean_size": 7.2, "mean_absolute_difference_in_changes_between_members_as_percent_of_their_mean_size": null}, "PBEsol against r²SCAN+rVV10": {"on_each_member's_sign": {"agree": 3, "disagree": 0}, "on_each_pair's_order": {"agree": 0, "disagree": 0, "too_close_to_tell": 3}, "mean_difference": 0.04, "mean_absolute_difference_as_percent_of_the_mean_size": 39.2, "mean_absolute_difference_in_changes_between_members_as_percent_of_their_mean_size": null}}}, {"quantity": "adsorption energy, in eV", "methods_and_checks": ["Plane-wave PAW in the DFT code. Sites and paths were searched on a learned potential that was corrected to each member's first method, and were converged in every semilocal one, while any hybrid's values are single points. An adsorption energy is from the clean slab and the free atom, and is negative where the atom binds. Against 26 measured adsorption energies of metal atoms, nearly all on metals, r²SCAN+rVV10's median error is 26% (0.53 eV; always guessing the measured median gives 15%), and it binds too strongly in 21. That misses our mark of 10%."], "members": [{"member": "no strain", "r²SCAN+rVV10": -1.012, "rev-vdW-DF2": -1.105, "PBEsol": -1.264}, {"member": "1.5% of biaxial tension", "r²SCAN+rVV10": -1.139, "rev-vdW-DF2": -1.227, "PBEsol": -1.39}, {"member": "3% of biaxial tension", "r²SCAN+rVV10": -1.26, "rev-vdW-DF2": -1.343, "PBEsol": -1.509}], "agreement": {"margin": 0.02, "all methods": {"on_each_member's_sign": {"agree": 3, "disagree": 0}, "on_each_pair's_order": {"agree": 3, "disagree": 0}}, "rev-vdW-DF2 against r²SCAN+rVV10": {"on_each_member's_sign": {"agree": 3, "disagree": 0}, "on_each_pair's_order": {"agree": 3, "disagree": 0}, "mean_difference": -0.088, "mean_absolute_difference_as_percent_of_the_mean_size": 7.7, "mean_absolute_difference_in_changes_between_members_as_percent_of_their_mean_size": 4.0}, "PBEsol against r²SCAN+rVV10": {"on_each_member's_sign": {"agree": 3, "disagree": 0}, "on_each_pair's_order": {"agree": 3, "disagree": 0}, "mean_difference": -0.251, "mean_absolute_difference_as_percent_of_the_mean_size": 22.0, "mean_absolute_difference_in_changes_between_members_as_percent_of_their_mean_size": 1.2}}}]}